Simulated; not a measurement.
{"formula": "SrZrO3", "space_group": "Pnma", "property": "the gap in a hybrid that is tuned to an exact condition in this crystal", "method": {"name": "an optimally tuned hybrid, starting from the crystal as relaxed in r²SCAN", "program": "Our DFT code; Quantum ESPRESSO 7.5 and the patched development version 8.0dev_s227 for the tuning; Wannier90 4.0.3", "run_in": "an optimally tuned hybrid with spin–orbit coupling", "in_general": "It is a PBE-based variant of Wing et al.'s hybrid (arXiv:2012.03278). Exact exchange has a share 1/ε∞ at long range. At short range it is tuned until removing an electron from a valence Wannier function costs its level's depth. Elements beyond Ni bring spin–orbit coupling. On 16 simple solids' measured cells, ours missed measured gaps by 0.13 eV on average, 0.4 at worst, allowing for omitted zero-point motion. Quantum ESPRESSO gives the energies, Wannier90 the function, pydefect the images' term and our DFT code the bands. Our own scripts find the share and the function's level and spread, and take spin–orbit coupling and off-mesh edges from a simpler hybrid.", "caveats": ["With r²SCAN's permittivity in place of a hybrid's, this version's gaps lay 0.1 eV under the published method's on average in 16 solids, and 0.3 eV under at most."]}, "notes": ["The crystal as relaxed in r²SCAN was calculated, with no atom moved, in a hybrid based on PBE whose share of exact exchange changes smoothly with the distance between electrons, from one value to another, and is half-way at 1.3 Å. That distance, set by a range parameter of 0.2 per bohr, is held fixed. Quantum ESPRESSO and Wannier90 tuned the share, and our DFT code gave the bands.", "The share at short range was tuned on a Wannier function of the topmost isolated valence bands (9 per formula unit), the one whose mean level was highest in a first trial. Its centre is at O, and its spread is 1.27 Å².", "This is the gap of a rigid lattice. Zero-point motion narrows MgO's by 0.5 eV and LiF's by 1.2 (Miglio et al., arXiv:2011.12765; Engel et al., arXiv:2205.04265)."], "values": {"band_gap_by_the_optimally_tuned_hybrid_in_eV": 6.04, "excess_of_the_least_direct_gap_over_the_band_gap_by_the_optimally_tuned_hybrid_in_eV": 0.03, "tuned_share_of_exact_exchange_at_short_range_in_%": 25.8, "spread_of_the_Wannier_function_that_it's_tuned_on_in_Å²": 1.27}, "structure": {"cell": {"a": 5.839, "b": 8.209, "c": 5.794}, "sites": [["Sr", "4c", 0.0303, 0.25, 0.4933], ["Zr", "4a", 0, 0, 0], ["O", "4c", 0.4814, 0.25, 0.5744], ["O", "8d", 0.2147, 0.5393, 0.7145]], "relaxed_in": "r²SCAN", "starting_structure": "a measured one from the Crystallography Open Database"}, "notes_on_the_results": {"notes": ["At long range the share is 23.6%, the inverse of the electronic permittivity, which by perturbation theory in r²SCAN is 4.25, the mean of the principal values 4.23, 4.24 and 4.27.", "In exact theory, taking an electron out of the highest filled level costs just that level's depth. A solid's bands are too spread out to show whether a hybrid obeys this, so it is asked of the function. In a cell of 40 atoms, with 0.59 eV added for the hole's periodic images, taking the electron out cost 0.03 eV more than the depth at a share of 25%, and 0.13 eV less than the depth at a share of 29%. A straight line through those gives the tuned share, 25.8%. An error of a tenth in the images' term would move that by 1.5 points.", "Band gap in the tuned hybrid, with spin–orbit coupling: 6.04 eV, indirect, from the zone-boundary point k = (0.5, 0, 0.5) to Γ. The least direct gap is 6.07 eV, at Γ. Without the coupling the band gap is 6.05 eV. The change that the coupling makes was found on a coarser k-mesh. Here k is in the reciprocal axes of the conventional cell."]}, "run_times": {"this_calculation": ["Our DFT code, r²SCAN DFPT permittivity and Born charges with their ground state (20 atoms, 36 k-points, further k-points of its own for the field's response): 1.8 min on 4 vCPUs (Intel Xeon).", "pydefect, image-charge correction: 3 s on 4 vCPUs (AMD EPYC).", "Our DFT code, PBE0 single point with band energies, 2 runs (20 atoms): 46 s (24 k-points, bands at 7 k-points) and 2.0 min (3×3×3 k-mesh, bands at 10 k-points) on 16 vCPUs (AMD EPYC).", "Our DFT code, range-separated hybrid single point, 2 runs (20 atoms): 21 s (3×3×3 k-mesh) and 33 s (24 k-points) on 16 vCPUs (AMD EPYC).", "Our DFT code, r²SCAN+SOC single point with band energies (20 atoms, 24 k-points, with a search for the band edges over many further k-points): 21 s on 16 vCPUs (AMD EPYC).", "Our DFT code, PBE0+SOC single point with band energies (20 atoms, 3×3×3 k-mesh, bands at 2 k-points): 2.9 min on 32 vCPUs (AMD EPYC)."]}}